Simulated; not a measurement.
{"formula": "SrO", "space_group": "Fm-3m", "property": "barrier to an ion's migration", "of": {"ion": "Sr", "charge": 2, "mechanism": "interstitial", "path": "the easiest"}, "method": {"name": "r²SCAN in a supercell, on paths from nudged elastic bands in the learned potential PET-MAD", "program": "The DFT code, with UPET 0.3.1 and ASE 3.30 for the paths", "known_error": "For insulators' own interstitials we have compared only four barriers with measurements, and plain r²SCAN was 0.2 to 0.4 eV too low for F in three fluorites, and 0.06 for Ag in AgBr."}, "notes": ["The barrier is the least energy, above the lowest form of one isolated interstitial, at which the hops that were found join into an endless path. The energy to make the interstitial, its binding to other defects, and zero-point motion are left out.", "The supercell has 54 atoms and repeats every 10.9 Å, with the crystal's lattice held. The interstitial is made by adding Sr²⁺, against a uniform background charge, so no polaron goes with it.", "The potential's own values, the hops' lengths and the size corrections come from structures that the learned potential PET-MAD relaxed and DFT didn't. The potential was trained on r²SCAN, and has no notion of charge.", "Each energy has its own size correction, for the strain between the defect and its periodic copies, which the potential finds in a cell of 324 atoms. By a sum over point charges, the charge's interaction with its copies makes the barrier too high by about 0.5 eV divided by the static permittivity, which wasn't calculated.", "Fixed settings of the search for hops, unless a run says otherwise: BFGS relaxes the defect's forms to 0.015 eV/Å or for 150 steps, whichever comes first. A band starts with 5 to 9 images between its ends, and has springs of 1 eV/Å² and the improved tangent. FIRE moves it to 0.3 eV/Å or for 25 steps, and then, with its top image climbing and looser limits for the others, to 0.04 eV/Å or for 80 steps. A band that passes a resting place is split there. A top image that hasn't settled is then moved on its own, by BFGS. A hop is given up if its ends relax to other places, if over 0.12 eV/Å is left on its top image, or if an atom jumps over 2.2 Å between images. In a larger cell BFGS relaxes each form and saddle to 0.01 eV/Å or for 110 steps, with a saddle kept from moving along its band. Any band still running 120 minutes into the search is stopped, and so is any relaxation at 180 minutes.", "Fixed settings of DFT's correction of a hop: it takes up to 10 quasi-Newton steps, which start from the potential's force constants and move no atom over 0.2 Å. They end once the next is predicted to change the energy by under 0.02 eV, or 0.06 after the last that is allowed, and that change is added. A saddle whose first forces reach 0.15 eV/Å (rms) is also tested by a step off it, if any step is left.", "The remaining notes are on the crystal's structure and ground state.", "The gap in r²SCAN is typically 20 to 30% too narrow, by our tests."], "caution": "Some of these results are doubtful; see the notes after them.", "structure": {"cell": {"a": 5.16}, "sites": [["Sr", "4a", 0, 0, 0], ["O", "4b", 0.5, 0.5, 0.5]], "relaxed_in": "r²SCAN", "starting_structure": "a measured one from the Crystallography Open Database"}, "values": {"barrier_eV": 0.47, "path_crosses_the_crystal": "in all three directions", "hops_calculated_in_DFT": [{"between": "two like interstitial sites", "atoms_move_by_Å": [2.23, 2.23], "saddle_above_the_lowest_form_eV": 0.47}], "neighbours_of_the_ion_that_moves_farthest": {"at_the_limiting_saddle": "3 O at 2.26 Å, 1 more O at 2.70 Å and 4 Sr at 2.79 to 2.87 Å", "nearest_other_atom_there": "O at 3.65 Å", "nearest_O_there_had_they_not_moved": "2.11 Å"}, "size_correction_in_the_barrier_eV": -0.11, "by_the_learned_potential_alone": {"barrier_eV": 0.47, "energies_along_the_limiting_hop_without_size_correction_eV": [0.0, 0.11, 0.4, 0.58, 0.38, 0.1, 0.0], "limiting_hop_bows_by_Å": 0.0}}, "ground_state": {"method": "r²SCAN", "program": "dft", "energy_above_hull_meV_per_atom": 0, "magnetic_order": "none"}, "notes_on_the_results": {"notes": ["As the potential relaxes it, without DFT, the interstitial is at (0.25, 0.25, 0.25), with 4 O at 2.27 Å and 4 Sr at 2.71 Å.", "For the interstitial, DFT's energy is that of a structure which the potential relaxed and DFT didn't, since DFT's forces on it were already small.", "On the potential's interstitial and saddle, r²SCAN found forces of 0.08 eV/Å (rms). Relaxing the saddle in r²SCAN moved atoms by up to 0.06 Å. That took 1 step for the saddle.", "In the supercell the potential has 0.58 eV for the saddle that limits its own easiest path, and on the same structures, with no atom moved, a second potential, PET-OMat, has 0.57 eV.", "The search follows a limited number of forms and hops, and can miss a lower path. Of 5 candidate hops, 1 was followed to a saddle.", "The remaining notes are on the crystal's structure and ground state.", "Learned potentials relaxed some other structures of this formula and put them higher, and DFT didn't calculate them, so one may still be lower."]}, "run_times": {"this_property": ["The learned potential PET-MAD, relaxations and nudged elastic bands for an interstitial's hops (55 atoms, at least 1 path, minima and saddles relaxed again with 325 atoms): 67 s on 16 vCPUs (Intel Xeon).", "The learned potential PET-MAD, finite-difference Hessian to precondition DFT's steps, 2 runs (55 atoms): 30 s each on 4 vCPUs (AMD EPYC).", "r²SCAN single point, 3 runs (55 atoms, 1 k-point, charged cell): 15 to 29 s each on 4 vCPUs, summing to 67 s.", "Together these used 26 vCPU-minutes."]}}